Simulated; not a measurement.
{"formula": "KAg2SbS4", "space_group": "I-42m", "property": "relaxed structure and ground state", "method": {"name": "optB88-vdW", "program": "VASP 6.6.1", "in_general": "The crystal is relaxed with density functional theory in VASP, a plane-wave PAW code, using optB88-vdW, a nonlocal van der Waals functional, with spin. DFT starts from a learned potential's guess (PET-MAD or PET-OMat) where that lies near the starting structure, and from the starting structure too where the guess goes far. A few collinear magnetic orders are tried wherever a moment survives, and the relaxation keeps the starting symmetry unless such an order lowers it. All this is at 0 K, for perfectly ordered crystals, without zero-point energy, spin–orbit coupling or a Hubbard U. VASP gives the energies, forces and stresses, and our own optimiser moves the atoms and the cell, with the stress corrected for the finite cutoff."}, "values": {"volume_Å3_per_atom": 25.36, "density_g_per_cm3": 4.13, "formation_energy_eV_per_atom": -0.428, "band_gap_eV": 0.09, "least_direct_gap_eV": 0.95, "magnetic_order": "none"}, "structure": {"cell": {"a": 6.918, "c": 8.478}, "sites": [["K", "2a", 0, 0, 0], ["Ag", "4d", 0, 0.5, 0.25], ["Sb", "2b", 0, 0, 0.5], ["S", "8i", 0.2009, 0.2009, 0.3407]], "relaxed_in": "optB88-vdW", "starting_structure": "a measured one from the Crystallography Open Database", "before_relaxation": {"space_group": "I-42m", "cell": {"a": 6.886, "c": 8.438}, "sites": [["K", "2a", 0, 0, 0], ["Ag", "4d", 0, 0.5, 0.25], ["Sb", "2b", 0, 0, 0.5], ["S", "8i", 0.199, 0.199, 0.342]]}}, "measured": ["Measured at an unlisted temperature: a = 6.886 Å and c = 8.438 Å (Schimek et al., Journal of Solid State Chemistry, 1996; COD 1509659). The relaxed volume is 1.4% larger. In the measured cell, the relaxed fractional coordinates put every atom within 0.03 Å of its measured place."], "notes_on_the_results": {"notes": ["Relaxed KAg₂SbS₄: space group I-42m, 8 atoms in the primitive cell, 25.36 Å³ per atom, 4.13 g/cm³", "Neighbours: K has 8 S (4 at 3.22 and 4 at 3.49 Å) [KS₈ triangular dodecahedron]. Ag has 4 S at 2.61 Å [AgS₄, with angles of 95 and 146°]. Sb has 4 S at 2.38 Å [SbS₄ tetrahedron]. S has 1 Sb at 2.38 Å, 2 Ag at 2.61 Å and 2 K at 3.22 and 3.49 Å.", "Formation energy: −0.428 eV per atom, from bcc K (space group Im-3m), fcc Ag (space group Fm-3m), rhombohedral Sb (space group R-3m) and orthorhombic S₈ (space group Fddd).", "Magnetism: no moments. No lower state came from starting with parallel spins.", "Band gap (optB88-vdW): 0.09 eV, indirect, from the zone-boundary point k = (0, 0, 1) to Γ. The least direct gap is 0.95 eV, at the zone-boundary point k = (0, 0, 1). Here k is in the reciprocal axes of the conventional cell."]}, "run_times": {"this_calculation": ["VASP, optB88-vdW single point, 5 runs (8 atoms): from 26 s (3×3×3 k-mesh, spin-polarised, light settings) to 93 s (6×6×6 k-mesh) on 16 vCPUs, summing to 4.8 min.", "The learned potential PET-OMat, finite-difference Hessian to precondition DFT's relaxation (8 atoms): 10 s on 4 vCPUs (AMD EPYC).", "VASP, optB88-vdW relaxation (8 atoms, 75 k-points, 3 steps): 82 s on 16 vCPUs (AMD EPYC).", "VASP, optB88-vdW single point with band energies (8 atoms, 6×6×6 k-mesh, bands at 65 k-points): 2.2 min on 16 vCPUs (AMD EPYC).", "Together these used 2.2 vCPU-hours."]}}